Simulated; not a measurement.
{"formula": "SrCaSn(PO4)2", "space_group": "P2_1/m", "property": "surface energy and band edges", "of": {"face": "(0 0 1)", "termination": "Sn, with O at 0.43 Å beneath it as cut"}, "method": {"name": "r²SCAN on a slab, with HSE06 for the band edges that are marked so", "program": "dft", "known_error": "In our tests on ten faces, ionisation energies were on average 0.4 eV off in HSE06 and 0.8 in r²SCAN, and up to 1.1 and 1.7 too low (MgO), and seven faces' affinities 0.3 and 0.4 eV off on average, and up to 0.9 and 1.2; the surface energy is untested."}, "notes": ["The band edges are the crystal's own, and leave out the face's states in the gap.", "Layers, chains or molecules can stay where the learned potential left them, with forces under the limit, so the outer atoms' moves are unsure.", "The cut breaks no bond between nearest neighbours.", "The slab is bare and stoichiometric. A learned potential (PET-OMat) chose its cut and starting positions, from which r²SCAN relaxed it, with its middle held. A reconstruction may have been missed.", "The values leave out spin–orbit coupling.", "The remaining notes are on the crystal's structure and ground state.", "The gap in r²SCAN is typically 20 to 30% too narrow, by our tests."], "caution": "Some of these results are doubtful; see the notes after them.", "values": {"surface_energy_J_per_m2": 0.081, "cleavage_energy_meV_per_A2": 10.1, "ionisation_energy_eV": 6.03, "electron_affinity_eV": 1.19, "ionisation_energy_hse06_eV": 6.47, "electron_affinity_hse06_eV": 0.87, "gap_at_face_eV": 4.73, "filled_surface_states_above_valence_top_eV": 0.11, "tensile_surface_stress_averaged_over_directions_N_per_m": -0.1, "outer_atoms_move_out_from_slab_middle_A": {"Sn": 0.04}}, "structure": {"cell": {"a": 6.633, "b": 5.349, "c": 11.044, "beta": 106.62}, "sites": [["Sr", "2e", 0.2204, 0.25, 0.4533], ["Ca", "2e", 0.5891, 0.25, 0.8012], ["Sn", "2e", 0.857, 0.25, 0.1258], ["P", "2e", 0.0153, 0.25, 0.7379], ["P", "2e", 0.5936, 0.25, 0.3076], ["O", "2e", 0.2466, 0.25, 0.8149], ["O", "2e", 0.4737, 0.25, 0.1661], ["O", "2e", 0.8314, 0.25, 0.3124], ["O", "2e", 0.9683, 0.25, 0.5951], ["O", "4f", 0.0966, 0.5206, 0.2195], ["O", "4f", 0.4593, 0.5163, 0.6271]], "relaxed_in": "r²SCAN", "starting_structure": "a calculated one from the Materials Project", "slab": {"atoms": 52, "thickness_A": 21.2, "surface_cell": {"a": 5.35, "b": 6.63, "gamma": 90.0}}}, "ground_state": {"method": "r²SCAN", "program": "dft", "energy_above_hull_meV_per_atom": 34, "magnetic_order": "none"}, "notes_on_the_results": {"notes": ["The face is weakly bound and r²SCAN lacks long-range dispersion forces, so its surface energy may be too low.", "The remaining notes are on the crystal's structure and ground state.", "The crystal's relaxation began in space group P-1 with 26 atoms in the primitive cell, and ended within 0.03 Å of the higher symmetry of space group P2_1/m."]}, "run_times": {"this_property": ["The learned potential PET-OMat, first guess at the structure, which DFT may not use (26 atoms): 16 s on 4 vCPUs (Intel Xeon).", "The learned potential PET-OMat, screening and relaxations of candidate slabs, 2 runs: 7.5 min (at most 200 atoms, 1 face) and 15 min (at most 128 atoms, 13 faces) on 16 vCPUs (AMD EPYC).", "r²SCAN relaxation in a fixed cell, 2 runs (9 k-points, cell with vacuum): 22 s (26 atoms, 6 steps) and 51 s (52 atoms, 4 steps) on 16 vCPUs (Intel Xeon).", "r²SCAN single point, 3 runs: from 11 s (26 atoms, 48 k-points) to 19 s (52 atoms, 16 k-points, cell with vacuum) on 16 vCPUs, summing to 45 s.", "r²SCAN single point (26 atoms, 6 k-points, cell with vacuum): 31 s on 4 vCPUs (Intel Xeon).", "r²SCAN single point with band energies (52 atoms, 16 k-points, bands at 29 k-points, cell with vacuum): 35 s on 16 vCPUs (AMD EPYC).", "r²SCAN single point with band energies, 2 runs (26 atoms, bands at 1 k-point): 20 s (18 k-points) and 25 s (24 k-points) on 4 vCPUs (Intel Xeon).", "HSE06 single point with band energies (26 atoms, 18 k-points, bands at 4 k-points): 17 s on 16 vCPUs (AMD EPYC).", "HSE06 single point (26 atoms, 6 k-points, cell with vacuum): 36 s on 16 vCPUs (Intel Xeon).", "Together these used 7.0 vCPU-hours."]}}